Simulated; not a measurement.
{"formula": "K3Cr2P3S12", "space_group": "P2_1/c", "property": "relaxed structure and ground state", "method": {"name": "revPBE", "program": "dft", "in_general": "The crystal is relaxed with density functional theory in a plane-wave PAW code, using revPBE, a GGA functional, with spin. DFT starts from a learned potential's guess (PET-MAD or PET-OMat) where that lies near the starting structure, and from the starting structure too where the guess goes far. A few collinear magnetic orders are tried wherever a moment survives, and the relaxation keeps the starting symmetry unless such an order lowers it. All this is at 0 K, for perfectly ordered crystals, without zero-point energy, spin–orbit coupling, a Hubbard U or long-range dispersion forces."}, "structure": {"cell": {"a": 10.47, "b": 13.322, "c": 19.825, "beta": 113.3}, "sites": [["K", "4e", 0.2362, 0.1004, 0.2249], ["K", "4e", 0.2604, 0.0619, 0.537], ["K", "4e", 0.2959, 0.082, 0.8532], ["Cr", "4e", 0.2363, 0.7447, 0.8024], ["Cr", "4e", 0.2308, 0.7311, 0.6159], ["P", "4e", 0.0153, 0.1823, 0.3439], ["P", "4e", 0.2385, 0.7362, 0.4601], ["P", "4e", 0.4799, 0.6586, 0.7618], ["S", "4e", 0.0811, 0.6736, 0.6806], ["S", "4e", 0.0665, 0.6299, 0.0836], ["S", "4e", 0.0751, 0.6157, 0.2587], ["S", "4e", 0.1222, 0.6707, 0.8749], ["S", "4e", 0.1237, 0.6449, 0.4988], ["S", "4e", 0.2237, 0.1835, 0.3844], ["S", "4e", 0.3116, 0.162, 0.6979], ["S", "4e", 0.3588, 0.6613, 0.4144], ["S", "4e", 0.3888, 0.5886, 0.6601], ["S", "4e", 0.3595, 0.6864, 0.0545], ["S", "4e", 0.3829, 0.698, 0.2372], ["S", "4e", 0.3985, 0.6028, 0.8338]], "relaxed_in": "revPBE", "starting_structure": "a measured one from the Crystallography Open Database", "before_relaxation": {"space_group": "P2_1/c", "cell": {"a": 9.733, "b": 12.061, "c": 19.311, "beta": 112.65}, "sites": [["K", "4e", 0.2, 0.1284, 0.203], ["K", "4e", 0.279, 0.0841, 0.551], ["K", "4e", 0.29, 0.1001, 0.886], ["Cr", "4e", 0.218, 0.7272, 0.781], ["Cr", "4e", 0.2227, 0.7207, 0.6046], ["P", "4e", 0.027, 0.1618, 0.354], ["P", "4e", 0.244, 0.7408, 0.462], ["P", "4e", 0.487, 0.6349, 0.746], ["S", "4e", 0.064, 0.6675, 0.665], ["S", "4e", 0.071, 0.628, 0.067], ["S", "4e", 0.091, 0.607, 0.253], ["S", "4e", 0.103, 0.668, 0.876], ["S", "4e", 0.115, 0.609, 0.474], ["S", "4e", 0.247, 0.1703, 0.387], ["S", "4e", 0.286, 0.123, 0.722], ["S", "4e", 0.358, 0.684, 0.399], ["S", "4e", 0.381, 0.56, 0.64], ["S", "4e", 0.383, 0.679, 0.062], ["S", "4e", 0.395, 0.703, 0.233], ["S", "4e", 0.411, 0.582, 0.832]]}}, "values": {"volume_Å3_per_atom": 31.74, "density_g_per_cm3": 1.83, "formation_energy_eV_per_atom": -0.719, "band_gap_eV": 1.69, "least_direct_gap_eV": 1.69, "magnetic_order": "antiferromagnetic", "net_spin_moment_μB_per_formula_unit": 0.0, "largest_atomic_spin_moment_μB": 2.67}, "measured": ["The calculation began from the structure of COD 1525826 (Coste et al., Journal of Solid State Chemistry 162, 195, 2001)."], "notes_on_the_results": {"notes": ["Relaxed K₃Cr₂P₃S₁₂: space group P2_1/c, 80 atoms in the primitive cell, 31.74 Å³ per atom, 1.83 g/cm³", "Neighbours: K1 has 7 S (5 at 3.36 to 3.49 and 2 at 3.95 to 3.97 Å) [2 more S at 4.58 to 4.63 Å]. K2 has 6 S at 3.30 to 3.60 Å [1 more S at 4.28 Å]. K3 has 6 S at 3.32 to 3.93 Å [2 more S at 4.55 to 4.66 Å]. Cr1 and Cr2 have 6 S at 2.41 to 2.51 Å [CrS₆ octahedron, angles 81 to 101°]. P1, P2 and P3 have 4 S at 2.01 to 2.13 Å. S1 has 1 P at 2.13 Å, 2 Cr at 2.50 and 2.51 Å and 2 K at 3.93 and 3.95 Å. S2, S3, S9 and S12 have 1 P at 2.06 to 2.08 Å, 1 Cr at 2.43 to 2.45 Å (P–S–Cr 89 to 90°) and 2 K at 3.41 to 3.60 Å. S4 and S5 have 1 P at 2.06 Å and 1 Cr at 2.41 to 2.43 Å (P–S–Cr 88°). S6 and S7 have 1 P at 2.01 Å and 3 K at 3.30 to 3.40 Å. S8 and S10 have 1 P at 2.07 Å, 1 Cr at 2.41 to 2.43 Å (P–S–Cr 88°) and 1 K at 3.43 to 3.44 Å. S11 has 1 P at 2.13 Å, 2 Cr at 2.49 Å and 1 K at 3.97 Å. The shortest Cr–Cr distance is 3.68 Å and K–P 4.00 Å.", "DFT ends in this structure both from the starting structure and from a learned potential's guess.", "Formation energy: −0.719 eV per atom, from bcc K (space group Im-3m), antiferromagnetic bcc Cr (space group Im-3m), black P (space group Cmce; measured enthalpies usually start from red P or else from white P, which lies higher) and orthorhombic S₈ (space group Fddd).", "Magnetism: antiferromagnetic, with no net moment. Spins are parallel out to 3.68 Å, and opposed in all of the Cr1–Cr2 pairs at 6.25 Å and in all of the Cr2–Cr2 pairs at 8.05 Å. The spins form (1 1 −1) layers 1.5 to 2.8 Å apart, two up and two down. The moments within atomic spheres, whose radii are about 0.4 of each atom's shortest bond and so grow with it, are Cr1 ±2.67, Cr2 ±2.67, S1 ±0.04, S11 ±0.04 μB.", "This is the lowest state found from 49 collinear starts. On the structure relaxed from parallel spins, rougher runs with fewer k-points give the states these energies in meV per Cr, by the share of pairs that are opposed: none of Cr1–Cr2 at 3.68 Å, all at 6.25 Å, none of Cr2–Cr2 at 8.05 Å and none of Cr1–Cr2 at 8.28 Å, −5.7; none of Cr1–Cr2 at 3.68 Å, all at 6.25 Å, all of Cr2–Cr2 at 8.05 Å and all of Cr1–Cr2 at 8.28 Å, −5.6; this order (none of Cr1–Cr2 at 3.68 Å, all at 6.25 Å, all of Cr2–Cr2 at 8.05 Å and none of Cr1–Cr2 at 8.28 Å), −5.6; parallel, 0; all of Cr1–Cr2 at 3.68 Å, all at 6.25 Å, none of Cr2–Cr2 at 8.05 Å and none of Cr1–Cr2 at 8.28 Å, +4.4. With the full k-points, and relaxed only where that promised a gain, this state lies 5.1 meV per Cr below parallel spins. Relaxing this order promised next to no gain, so its structure is the one to which the parallel start relaxed. The list leaves out further states, from −5.6 up.", "Band gap (revPBE): 1.69 eV, direct, at Γ. The valence bands are as high at the zone-boundary point k = (0, 0.5, 0), to within 0.01 eV. Here k is in the reciprocal axes of the conventional cell."]}, "run_times": {"this_calculation": ["The learned potential PET-OMat, first guess at the structure, which DFT may not use (80 atoms): 22 s on 4 vCPUs (AMD EPYC).", "revPBE single point, 54 runs: from 10 s (80 atoms, 4 k-points, light settings) to 1.9 min (80 atoms, 16 k-points, spin-polarised) on 16 vCPUs (AMD EPYC), summing to 29 min.", "revPBE relaxation, 3 runs (80 atoms, spin-polarised): from 29 s (4 k-points, 2 steps) to 77 s (6 k-points, 8 steps) on 16 vCPUs (AMD EPYC), summing to 2.9 min.", "revPBE single point with band energies, 2 runs (80 atoms, 16 k-points, spin-polarised): 2.5 min (bands at 21 k-points) and 3.1 min (bands at 20 k-points) on 16 vCPUs (AMD EPYC).", "Together these used 10 vCPU-hours."]}}